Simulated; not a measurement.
{"formula": "Y3NTe3", "space_group": "P2_1/c", "property": "vacancy", "of": {"defect": "Te vacancy", "site": ["Te", "4e", 0.0083, 0.234, 0.6871], "charge": 0}, "method": {"name": "r²SCAN+rVV10 supercell, relaxed in a fixed cell", "program": "dft", "known_error": "In 25 pure metals the vacancy's energy was 0.3 eV from the measured one on average and up to 1.1 eV off, and five vacancies other than O's in compounds with a gap were 0.2 to 1.1 eV too low; no alloy or metallic compound was checked, and of magnetic compounds only two oxides, whose O vacancies were 0.3 and 0.9 eV too high."}, "notes": ["It is in a supercell of 84 atoms that repeats every 11.9 Å.", "In the compound the chemical potential of Te is at most its element's, and wherever it is lower, the vacancy costs less by as much.", "Only the neutral defect was calculated, though in a crystal with a gap a charged one may cost less.", "An element's sites are numbered in the order in which the structure lists them.", "The values leave out spin–orbit coupling.", "The remaining notes are on the crystal's structure and ground state.", "The gap in r²SCAN+rVV10 is typically 20 to 30% too narrow, by our tests.", "With spin–orbit coupling a gap in r²SCAN+rVV10 is usually too narrow, so it needn't be nearer the real one than the gap without."], "caution": "The crystal's structure or ground state is in some doubt; see the notes after the results.", "structure": {"cell": {"a": 8.086, "b": 11.914, "c": 8.629, "beta": 108.86}, "sites": [["Y", "4e", 0.1028, 0.0236, 0.3622], ["Y", "4e", 0.2668, 0.7095, 0.1547], ["Y", "4e", 0.3391, 0.0882, 0.7952], ["N", "4e", 0.1734, 0.5349, 0.1238], ["Te", "4e", 0.0083, 0.234, 0.6871], ["Te", "4e", 0.2757, 0.5202, 0.5862], ["Te", "4e", 0.4536, 0.1916, 0.517]], "relaxed_in": "r²SCAN+rVV10", "starting_structure": "a calculated one from the Materials Project"}, "values": {"formation_energy_with_its_atom_put_in_its_element_eV": 4.03, "the_same_with_no_atom_moved_eV": 4.17, "element_as": "trigonal Te (space group P3_121)", "change_of_net_moment_muB": 0.0}, "ground_state": {"method": "r²SCAN+rVV10", "program": "dft", "energy_above_hull_meV_per_atom": 0, "magnetic_order": "none"}, "notes_on_the_results": {"notes": ["Of the sites that DFT relaxed, the cheapest is Te1.", "Relaxing moves the nearest atoms: 5 Y by between 0.21 Å inwards and 0.07 Å outwards; 2 N by 0.05 Å inwards on average.", "The crystal's gap in r²SCAN+rVV10 is 1.44 eV, and the vacancy leaves 2.0 electrons in it, about 0.9 eV above the valence band.", "A learned potential (PET-OMat) gave DFT its first guesses, and found no other low minimum by pushing the atoms around this vacancy. Also relaxed: Te2, 0.08 eV higher (its largest move is Te's 0.13 Å and its highest filled level lies about 1.1 eV above the valence band); Te3, 0.28 eV higher (its largest move is Te's 0.14 Å and its highest filled level lies about 1.1 eV above the valence band).", "The remaining notes are on the crystal's structure and ground state.", "The ground state's band edges weren't searched for again with spin–orbit coupling, so its gap with that may be too wide."]}, "run_times": {"this_property": ["The learned potential PET-OMat, relaxations of a supercell with a vacancy (83 atoms, 3 defect positions): 87 s on 16 vCPUs (AMD EPYC).", "r²SCAN+rVV10 relaxation in a fixed cell, 6 runs (4 k-points): from 83 s (84 atoms, 5 steps) to 6.2 min (83 atoms, spin-polarised, 4 steps) on 16 vCPUs (Intel Xeon), summing to 18 min.", "r²SCAN+rVV10 single point, 12 runs: from 19 s (28 atoms, 24 k-points) to 9.4 min (83 atoms, 4 k-points, spin-polarised) on 16 vCPUs (Intel Xeon), summing to 50 min.", "r²SCAN+rVV10 single point (28 atoms, 12 k-points): 39 s on 4 vCPUs (Intel Xeon).", "Together these used 18 vCPU-hours.", "Its runs, timed or not, include those on the perfect crystal, but not any shared ones behind its element's energy."]}}